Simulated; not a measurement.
{"material": "amorphous MgO on Si", "family": "amorphous insulators on silicon, germanium and other cubic channels", "design": {"channel": "Si", "host": "Mg", "guest": null, "share": 0.3, "nitrogen": 0}, "what": "one periodic stack of amorphous MgO and Si(001), with two interfaces", "formula": "Mg73O89Si88", "method": "A stack is periodic, with two abrupt interfaces on Si(001), and has no native oxide, interlayer, hydrogen or fixed charge. The insulator has just enough extra anions to take the electrons of the faces' cut bonds. The insulator was melted and quenched between the faces by the learned potential PET-MAD, with every mass set to 25 u, under restraints that keep the channel whole, its back bonds free of anions, the anions apart and the film unpolarised. Then r²SCAN relaxed it for up to about eight steps at one k-point, with the channel's inner planes held, and lined up the two sides by the potentials at their atoms. The insulator's edges are medians over 6 cells of the glass alone, which PET-MAD quenched and r²SCAN relaxed. They are from PBE0 with 1/ε∞ of exact exchange, in one snapshot of PET-MAD's zero-point and 300 K vibrations. The channel's edges are HSE06's at r²SCAN's lattice, with the valence edge raised as spin–orbit coupling raises r²SCAN's. The code is our DFT code, but for the channel's lattice and spin–orbit shift and the glass's ε∞, which are VASP's.", "check_against_measurements": {"summary": "This method failed its check, against internal photoemission from one group on 12 channels and photoemission from seven groups on silicon. Between channels, a change in the insulator's conduction edge over the channel's valence edge was 0.68 eV off (root mean square), where 0.5 was allowed and predicting no change gives 0.70. A change of insulator was 0.69 eV off for electrons, against 0.64, and 0.87 for holes, against 0.92. Without silica, both were about twice as far off as predicting no change. Against internal photoemission, the conduction edges of insulators other than silica lay 0.5 eV too low on silicon, on average, and 0.5 eV too high on germanium. Barriers for holes were 0.7 eV too high on average, and Al₂O₃'s and HfO₂'s on silicon 0.9 to 2.3 eV too high. Nine of the alloy channels weren't compared, SiGe among them. The channel's gap, which the barrier for electrons subtracts, is unchecked, as are the density, the permittivity and the bonds.", "properties": {}}, "caveats": ["The potential feels no long-range field, and it sets where the ions near the interface end up, and so the interface's dipole. Melting eight pairs again in r²SCAN moved their mean barriers by up to 0.7 eV, and the standard errors leave that out.", "A stack has a gap if r²SCAN gives it over 0.3 eV at its one k-point. The others are averaged in, and the mean is unsound if they are the majority.", "By our own rule, a cell is partly crystallised if its cations' strongest Bragg peak is over half a perfect crystal's. Glassy ones have 0.15 to 0.4 of it, and some lie between.", "The hybrid's gaps of these glasses can miss those of real films by about 2 eV either way. Silica's is 9.9 eV against a measured 8.9 (Afanas'ev and Stesmans, 2000)."], "against_photoemission": "In this design's mean, the insulator's conduction edge over the channel's valence edge is 0.89 eV below one group's measured value, and the barrier for holes is 0.45 eV above what follows from that group's gap of the insulator.", "this_stack": {"electron_barrier_ev": 1.354, "hole_barrier_ev": 3.189, "r2scan_gap_at_one_k_point_ev": 1.234}, "mean_of_all_stacks": {"electron_barrier_ev": 1.363, "hole_barrier_ev": 3.18, "percent_with_a_gap": 100.0}, "partly_crystallised": false, "strongest_bragg_peak_of_the_cations": 0.377, "mean_atom_of_the_channel_faces": {"bonds_to_insulator_anions": 2.062, "bonds_to_insulator_cations": 0.312, "bonds_along_the_face": 0.0, "share_with_under_four_bonds": 0.0}, "largest_force_left_ev_angstrom": 0.078, "quench_ps": 14.1, "structure_from_learned_potential": {"lattice_angstrom": [[10.88, 0.0, 0.0], [0.0, 10.88, 0.0], [0.0, 0.0, 31.484]], "sites_fractional": [["Si", 0.9759, 0.9788, 0.4344], ["Si", 0.2651, 0.2747, 0.4338], ["Si", 0.0214, 0.5253, 0.4337], ["Si", 0.2421, 0.7306, 0.4298], ["Si", 0.5237, 0.0294, 0.4299], ["Si", 0.7452, 0.2332, 0.4301], ["Si", 0.4849, 0.4894, 0.4345], ["Si", 0.7709, 0.7663, 0.4319], ["Si", 0.1219, 0.377, 0.3907], ["Si", 0.373, 0.1307, 0.3899], ["Si", 0.1276, 0.8787, 0.3917], ["Si", 0.3804, 0.6235, 0.3876], ["Si", 0.6328, 0.3828, 0.3921], ["Si", 0.8783, 0.1194, 0.3876], ["Si", 0.627, 0.8762, 0.3902], ["Si", 0.8799, 0.629, 0.3889], ["Si", 0.001, 0.2506, 0.3464], ["Si", 0.2508, 0.002, 0.347], ["Si", 0.0051, 0.7536, 0.3459], ["Si", 0.2496, 0.4989, 0.3457], ["Si", 0.5035, 0.256, 0.3471], ["Si", 0.7492, 0.9988, 0.3449], ["Si", 0.5025, 0.753, 0.3461], ["Si", 0.7537, 0.5031, 0.3466], ["Si", 0.125, 0.125, 0.3024], ["Si", 0.375, 0.375, 0.3024], ["Si", 0.125, 0.625, 0.3024], ["Si", 0.375, 0.875, 0.3024], ["Si", 0.625, 0.125, 0.3024], ["Si", 0.875, 0.375, 0.3024], ["Si", 0.625, 0.625, 0.3024], ["Si", 0.875, 0.875, 0.3024], ["Si", 0.0, 0.0, 0.2592], ["Si", 0.25, 0.25, 0.2592], ["Si", 0.0, 0.5, 0.2592], ["Si", 0.25, 0.75, 0.2592], ["Si", 0.5, 0.0, 0.2592], ["Si", 0.75, 0.25, 0.2592], ["Si", 0.5, 0.5, 0.2592], ["Si", 0.75, 0.75, 0.2592], ["Si", 0.125, 0.375, 0.216], ["Si", 0.375, 0.125, 0.216], ["Si", 0.125, 0.875, 0.216], ["Si", 0.375, 0.625, 0.216], ["Si", 0.625, 0.375, 0.216], ["Si", 0.875, 0.125, 0.216], ["Si", 0.625, 0.875, 0.216], ["Si", 0.875, 0.625, 0.216], ["Si", 0.0, 0.25, 0.1728], ["Si", 0.25, 0.0, 0.1728], ["Si", 0.0, 0.75, 0.1728], ["Si", 0.25, 0.5, 0.1728], ["Si", 0.5, 0.25, 0.1728], ["Si", 0.75, 0.0, 0.1728], ["Si", 0.5, 0.75, 0.1728], ["Si", 0.75, 0.5, 0.1728], ["Si", 0.125, 0.125, 0.1296], ["Si", 0.375, 0.375, 0.1296], ["Si", 0.125, 0.625, 0.1296], ["Si", 0.375, 0.875, 0.1296], ["Si", 0.625, 0.125, 0.1296], ["Si", 0.875, 0.375, 0.1296], ["Si", 0.625, 0.625, 0.1296], ["Si", 0.875, 0.875, 0.1296], ["Si", 0.9969, 0.0003, 0.0859], ["Si", 0.2504, 0.2479, 0.0867], ["Si", 0.0012, 0.4973, 0.0861], ["Si", 0.2542, 0.7483, 0.0858], ["Si", 0.497, 0.0035, 0.0861], ["Si", 0.7462, 0.2546, 0.084], ["Si", 0.5029, 0.4979, 0.0839], ["Si", 0.7513, 0.752, 0.0874], ["Si", 0.1374, 0.3803, 0.0433], ["Si", 0.3668, 0.1205, 0.041], ["Si", 0.1242, 0.8715, 0.044], ["Si", 0.3772, 0.6234, 0.0407], ["Si", 0.6246, 0.3748, 0.0353], ["Si", 0.8699, 0.1261, 0.0425], ["Si", 0.631, 0.8841, 0.0459], ["Si", 0.8721, 0.624, 0.0442], ["Si", 0.0158, 0.2435, 0.0061], ["Si", 0.213, 0.0146, 0.9973], ["Si", 0.0349, 0.7111, 0.0058], ["Si", 0.2622, 0.4941, 0.9938], ["Si", 0.4677, 0.262, 0.9965], ["Si", 0.7582, 0.9916, 0.9971], ["Si", 0.5149, 0.7526, 0.0046], ["Si", 0.7222, 0.5451, 0.9964], ["O", 0.9725, 0.6438, 0.7043], ["O", 0.4862, 0.3034, 0.8774], ["Mg", 0.587, 0.4268, 0.5551], ["Mg", 0.6871, 0.4924, 0.8911], ["Mg", 0.0245, 0.5255, 0.6578], ["Mg", 0.3586, 0.1663, 0.5619], ["O", 0.4799, 0.5572, 0.5807], ["O", 0.6435, 0.3611, 0.614], ["O", 0.6313, 0.1356, 0.4437], ["O", 0.5737, 0.8369, 0.7307], ["Mg", 0.1337, 0.3318, 0.5335], ["Mg", 0.3626, 0.9236, 0.5927], ["O", 0.2437, 0.2962, 0.5807], ["Mg", 0.5683, 0.7323, 0.6815], ["O", 0.4799, 0.0058, 0.4786], ["O", 0.2058, 0.6074, 0.6334], ["Mg", 0.2424, 0.2676, 0.7446], ["O", 0.8688, 0.4144, 0.6665], ["O", 0.5197, 0.5053, 0.7973], ["Mg", 0.0381, 0.6884, 0.85], ["Mg", 0.3988, 0.6394, 0.5247], ["Mg", 0.8677, 0.395, 0.5131], ["O", 0.3129, 0.2261, 0.803], ["Mg", 0.4729, 0.4928, 0.7368], ["Mg", 0.9357, 0.2577, 0.7811], ["Mg", 0.7772, 0.0426, 0.6805], ["O", 0.6863, 0.8167, 0.9017], ["O", 0.1319, 0.6299, 0.4437], ["Mg", 0.2063, 0.0321, 0.6867], ["O", 0.8452, 0.8967, 0.9713], ["O", 0.3109, 0.1747, 0.6944], ["Mg", 0.3643, 0.902, 0.5072], ["Mg", 0.161, 0.1652, 0.8324], ["O", 0.0483, 0.5546, 0.8045], ["Mg", 0.4234, 0.6127, 0.8412], ["O", 0.7241, 0.9118, 0.6396], ["Mg", 0.1327, 0.6268, 0.9279], ["O", 0.0202, 0.5186, 0.8922], ["O", 0.1268, 0.3867, 0.6753], ["O", 0.475, 0.8194, 0.6363], ["O", 0.5878, 0.1038, 0.6863], ["O", 0.7975, 0.3699, 0.7904], ["O", 0.1162, 0.1327, 0.9931], ["Mg", 0.5903, 0.1329, 0.5069], ["Mg", 0.7313, 0.0474, 0.8078], ["O", 0.7227, 0.6943, 0.472], ["O", 0.2648, 0.0079, 0.5456], ["O", 0.9067, 0.0839, 0.8059], ["O", 0.0134, 0.0352, 0.4802], ["Mg", 0.0954, 0.1526, 0.9289], ["Mg", 0.8335, 0.7405, 0.9354], ["Mg", 0.3715, 0.3817, 0.5039], ["O", 0.7157, 0.078, 0.8696], ["O", 0.2942, 0.4846, 0.8466], ["O", 0.6829, 0.0547, 0.9573], ["Mg", 0.586, 0.9177, 0.8615], ["Mg", 0.4699, 0.2463, 0.6789], ["O", 0.7244, 0.0948, 0.5441], ["O", 0.3868, 0.3805, 0.9808], ["Mg", 0.7952, 0.4841, 0.6091], ["O", 0.0917, 0.7684, 0.5425], ["O", 0.8074, 0.2643, 0.4756], ["O", 0.0773, 0.1373, 0.6473], ["O", 0.7868, 0.5429, 0.9482], ["O", 0.7623, 0.6356, 0.7527], ["O", 0.5928, 0.3679, 0.7086], ["Mg", 0.5108, 0.999, 0.9464], ["Mg", 0.0938, 0.9461, 0.5295], ["O", 0.9943, 0.496, 0.4843], ["Mg", 0.2237, 0.5526, 0.7891], ["O", 0.679, 0.8733, 0.8099], ["O", 0.9758, 0.0539, 0.8977], ["O", 0.4699, 0.8273, 0.9616], ["O", 0.1714, 0.9779, 0.8305], ["Mg", 0.3187, 0.7408, 0.6535], ["Mg", 0.1494, 0.4002, 0.8714], ["O", 0.9862, 0.287, 0.9576], ["Mg", 0.4702, 0.8052, 0.7836], ["O", 0.3924, 0.9647, 0.7746], ["O", 0.9684, 0.0227, 0.5685], ["Mg", 0.9471, 0.6487, 0.7657], ["Mg", 0.7742, 0.6618, 0.5281], ["O", 0.3815, 0.375, 0.4387], ["Mg", 0.299, 0.8784, 0.8669], ["O", 0.6885, 0.6201, 0.6512], ["Mg", 0.6439, 0.1841, 0.5929], ["O", 0.78, 0.3314, 0.8936], ["Mg", 0.5284, 0.0155, 0.7367], ["O", 0.2128, 0.9829, 0.9461], ["O", 0.2323, 0.2662, 0.4844], ["Mg", 0.7894, 0.9576, 0.5814], ["Mg", 0.8814, 0.1871, 0.8656], ["Mg", 0.0706, 0.7097, 0.6005], ["O", 0.8311, 0.1988, 0.7191], ["O", 0.7958, 0.1591, 0.6296], ["O", 0.733, 0.7791, 0.5699], ["Mg", 0.9773, 0.0392, 0.7474], ["O", 0.2981, 0.7583, 0.4768], ["Mg", 0.4028, 0.4399, 0.9132], ["Mg", 0.2745, 0.4918, 0.684], ["Mg", 0.2241, 0.2648, 0.6436], ["O", 0.2555, 0.506, 0.9407], ["O", 0.7803, 0.5804, 0.8473], ["O", 0.4832, 0.1805, 0.9521], ["Mg", 0.6859, 0.267, 0.7527], ["Mg", 0.8055, 0.9712, 0.9118], ["O", 0.5931, 0.1334, 0.7816], ["O", 0.2558, 0.5101, 0.5309], ["Mg", 0.7425, 0.818, 0.7534], ["Mg", 0.5344, 0.7264, 0.9131], ["Mg", 0.99, 0.9437, 0.8379], ["Mg", 0.9085, 0.4184, 0.9279], ["O", 0.9329, 0.5981, 0.6083], ["Mg", 0.9179, 0.4558, 0.8362], ["O", 0.9193, 0.8225, 0.8842], ["Mg", 0.8033, 0.5609, 0.6979], ["O", 0.5223, 0.5595, 0.8956], ["O", 0.9662, 0.2814, 0.5474], ["O", 0.2095, 0.234, 0.8914], ["O", 0.9453, 0.791, 0.8039], ["O", 0.2366, 0.9075, 0.6394], ["O", 0.6173, 0.6519, 0.9845], ["O", 0.0727, 0.2033, 0.7463], ["O", 0.1375, 0.6038, 0.9968], ["O", 0.3809, 0.3843, 0.647], ["O", 0.8557, 0.926, 0.722], ["O", 0.4336, 0.6078, 0.6876], ["Mg", 0.4332, 0.0985, 0.8122], ["Mg", 0.5608, 0.736, 0.5873], ["Mg", 0.3734, 0.1788, 0.9003], ["Mg", 0.9934, 0.8242, 0.697], ["O", 0.4414, 0.0227, 0.8798], ["Mg", 0.9938, 0.2701, 0.6916], ["O", 0.4916, 0.5217, 0.4855], ["Mg", 0.8914, 0.1313, 0.5179], ["O", 0.0168, 0.2952, 0.839], ["Mg", 0.6988, 0.5216, 0.795], ["Mg", 0.736, 0.2923, 0.6682], ["O", 0.1707, 0.7619, 0.8874], ["Mg", 0.9536, 0.1828, 0.6008], ["Mg", 0.6356, 0.2156, 0.9011], ["Mg", 0.4133, 0.3666, 0.8226], ["O", 0.1182, 0.9292, 0.7281], ["Mg", 0.817, 0.7486, 0.6259], ["Mg", 0.5598, 0.9779, 0.6426], ["O", 0.008, 0.7385, 0.9556], ["Mg", 0.0745, 0.9717, 0.6177], ["O", 0.8726, 0.8726, 0.445], ["Mg", 0.2262, 0.8875, 0.7768], ["O", 0.7528, 0.4914, 0.5455], ["O", 0.9802, 0.833, 0.6357], ["O", 0.4316, 0.7993, 0.5505], ["O", 0.2993, 0.4432, 0.7452], ["Mg", 0.1313, 0.6284, 0.5086], ["Mg", 0.79, 0.7624, 0.8442], ["O", 0.4587, 0.7846, 0.8557], ["Mg", 0.5335, 0.4908, 0.6433], ["O", 0.496, 0.2738, 0.5326], ["Mg", 0.0641, 0.8824, 0.92], ["Mg", 0.3061, 0.4757, 0.5942], ["O", 0.3069, 0.7165, 0.7887], ["O", 0.4817, 0.0799, 0.5986]]}, "structure_after_r2scan": {"lattice_angstrom": [[10.88, 0.0, 0.0], [0.0, 10.88, 0.0], [0.0, 0.0, 31.484]], "sites_fractional": [["Si", 0.9733, 0.9757, 0.4338], ["Si", 0.2627, 0.2716, 0.4329], ["Si", 0.017, 0.5227, 0.4331], ["Si", 0.2382, 0.7266, 0.4296], ["Si", 0.5211, 0.0266, 0.43], ["Si", 0.7419, 0.2294, 0.4302], ["Si", 0.4811, 0.4861, 0.434], ["Si", 0.769, 0.7635, 0.4315], ["Si", 0.1192, 0.3748, 0.3905], ["Si", 0.3711, 0.1276, 0.3898], ["Si", 0.1263, 0.8768, 0.3918], ["Si", 0.3785, 0.6222, 0.3875], ["Si", 0.6314, 0.3809, 0.3924], ["Si", 0.8761, 0.1177, 0.3877], ["Si", 0.6249, 0.8744, 0.3905], ["Si", 0.8772, 0.6271, 0.3884], ["Si", 0.999, 0.2486, 0.3461], ["Si", 0.2493, 0.9999, 0.3466], ["Si", 0.0038, 0.7518, 0.3458], ["Si", 0.2479, 0.4975, 0.3456], ["Si", 0.502, 0.2543, 0.3471], ["Si", 0.7476, 0.9971, 0.3449], ["Si", 0.5012, 0.7517, 0.3459], ["Si", 0.7518, 0.5012, 0.3462], ["Si", 0.125, 0.125, 0.3024], ["Si", 0.375, 0.375, 0.3024], ["Si", 0.125, 0.625, 0.3024], ["Si", 0.375, 0.875, 0.3024], ["Si", 0.625, 0.125, 0.3024], ["Si", 0.875, 0.375, 0.3024], ["Si", 0.625, 0.625, 0.3024], ["Si", 0.875, 0.875, 0.3024], ["Si", 0.0, 0.0, 0.2592], ["Si", 0.25, 0.25, 0.2592], ["Si", 0.0, 0.5, 0.2592], ["Si", 0.25, 0.75, 0.2592], ["Si", 0.5, 0.0, 0.2592], ["Si", 0.75, 0.25, 0.2592], ["Si", 0.5, 0.5, 0.2592], ["Si", 0.75, 0.75, 0.2592], ["Si", 0.125, 0.375, 0.216], ["Si", 0.375, 0.125, 0.216], ["Si", 0.125, 0.875, 0.216], ["Si", 0.375, 0.625, 0.216], ["Si", 0.625, 0.375, 0.216], ["Si", 0.875, 0.125, 0.216], ["Si", 0.625, 0.875, 0.216], ["Si", 0.875, 0.625, 0.216], ["Si", 0.0, 0.25, 0.1728], ["Si", 0.25, 0.0, 0.1728], ["Si", 0.0, 0.75, 0.1728], ["Si", 0.25, 0.5, 0.1728], ["Si", 0.5, 0.25, 0.1728], ["Si", 0.75, 0.0, 0.1728], ["Si", 0.5, 0.75, 0.1728], ["Si", 0.75, 0.5, 0.1728], ["Si", 0.125, 0.125, 0.1296], ["Si", 0.375, 0.375, 0.1296], ["Si", 0.125, 0.625, 0.1296], ["Si", 0.375, 0.875, 0.1296], ["Si", 0.625, 0.125, 0.1296], ["Si", 0.875, 0.375, 0.1296], ["Si", 0.625, 0.625, 0.1296], ["Si", 0.875, 0.875, 0.1296], ["Si", 0.9959, 0.0006, 0.086], ["Si", 0.2491, 0.2474, 0.0868], ["Si", 0.0003, 0.4973, 0.0863], ["Si", 0.2528, 0.7487, 0.086], ["Si", 0.4968, 0.0031, 0.0864], ["Si", 0.7457, 0.2539, 0.084], ["Si", 0.5019, 0.4982, 0.0841], ["Si", 0.7505, 0.7519, 0.0876], ["Si", 0.1349, 0.3796, 0.0436], ["Si", 0.3647, 0.1171, 0.0414], ["Si", 0.1205, 0.8699, 0.044], ["Si", 0.3747, 0.6229, 0.0414], ["Si", 0.6207, 0.3726, 0.0353], ["Si", 0.8677, 0.1245, 0.0422], ["Si", 0.6294, 0.8832, 0.0461], ["Si", 0.8686, 0.6218, 0.0444], ["Si", 0.0147, 0.2415, 0.0065], ["Si", 0.2099, 0.0122, 0.9973], ["Si", 0.0308, 0.7078, 0.0061], ["Si", 0.2616, 0.492, 0.9946], ["Si", 0.4617, 0.2603, 0.9972], ["Si", 0.7547, 0.9902, 0.9969], ["Si", 0.5124, 0.7512, 0.0054], ["Si", 0.7178, 0.5418, 0.997], ["O", 0.9667, 0.6371, 0.7049], ["O", 0.479, 0.3004, 0.8765], ["Mg", 0.5818, 0.4173, 0.5561], ["Mg", 0.6775, 0.4879, 0.8906], ["Mg", 0.0163, 0.5172, 0.6583], ["Mg", 0.3551, 0.1586, 0.5613], ["O", 0.474, 0.5485, 0.5806], ["O", 0.6366, 0.3534, 0.6148], ["O", 0.6273, 0.1332, 0.4439], ["O", 0.5697, 0.8374, 0.729], ["Mg", 0.132, 0.3245, 0.5329], ["Mg", 0.3604, 0.9165, 0.5925], ["O", 0.2396, 0.2868, 0.5805], ["Mg", 0.5603, 0.7252, 0.6819], ["O", 0.4776, 0.9997, 0.4785], ["O", 0.2004, 0.5992, 0.6328], ["Mg", 0.2348, 0.2611, 0.7441], ["O", 0.8607, 0.4111, 0.6674], ["O", 0.5122, 0.5014, 0.7971], ["Mg", 0.0256, 0.6821, 0.851], ["Mg", 0.394, 0.6324, 0.5247], ["Mg", 0.8648, 0.3889, 0.5132], ["O", 0.3049, 0.2218, 0.8028], ["Mg", 0.4638, 0.4893, 0.7369], ["Mg", 0.9249, 0.2491, 0.7791], ["Mg", 0.7758, 0.0382, 0.6796], ["O", 0.6785, 0.8131, 0.9023], ["O", 0.1278, 0.6262, 0.4431], ["Mg", 0.2023, 0.0236, 0.6866], ["O", 0.842, 0.8953, 0.971], ["O", 0.3078, 0.1664, 0.6948], ["Mg", 0.362, 0.8952, 0.507], ["Mg", 0.153, 0.159, 0.8314], ["O", 0.0413, 0.5495, 0.8051], ["Mg", 0.4137, 0.614, 0.8398], ["O", 0.7236, 0.9108, 0.6371], ["Mg", 0.1256, 0.6209, 0.9279], ["O", 0.0131, 0.5119, 0.8923], ["O", 0.1194, 0.3776, 0.675], ["O", 0.4718, 0.812, 0.6358], ["O", 0.5839, 0.1004, 0.6848], ["O", 0.7894, 0.3659, 0.7903], ["O", 0.1154, 0.132, 0.9927], ["Mg", 0.5859, 0.1269, 0.5076], ["Mg", 0.7219, 0.0415, 0.8073], ["O", 0.7216, 0.6909, 0.4718], ["O", 0.2613, 1.0, 0.5453], ["O", 0.8981, 0.0761, 0.8059], ["O", 0.0111, 0.0309, 0.4799], ["Mg", 0.0877, 0.1494, 0.9285], ["Mg", 0.8244, 0.7364, 0.9361], ["Mg", 0.3684, 0.3765, 0.5031], ["O", 0.7075, 0.0719, 0.8691], ["O", 0.2886, 0.4793, 0.8478], ["O", 0.676, 0.0519, 0.9576], ["Mg", 0.5775, 0.9156, 0.8627], ["Mg", 0.4645, 0.2414, 0.678], ["O", 0.7226, 0.0894, 0.5441], ["O", 0.3758, 0.3763, 0.9833], ["Mg", 0.7886, 0.4763, 0.6095], ["O", 0.0857, 0.7612, 0.5424], ["O", 0.805, 0.2588, 0.4757], ["O", 0.0742, 0.127, 0.6473], ["O", 0.7787, 0.5366, 0.9484], ["O", 0.7531, 0.6319, 0.7523], ["O", 0.5831, 0.3647, 0.7087], ["Mg", 0.5025, 0.9982, 0.9474], ["Mg", 0.0905, 0.9387, 0.5286], ["O", 0.9865, 0.4944, 0.4836], ["Mg", 0.2169, 0.5488, 0.7889], ["O", 0.6649, 0.8671, 0.8096], ["O", 0.9684, 0.0498, 0.8977], ["O", 0.4646, 0.8249, 0.9626], ["O", 0.1644, 0.972, 0.8303], ["Mg", 0.3138, 0.7325, 0.6524], ["Mg", 0.1378, 0.3941, 0.8687], ["O", 0.9808, 0.2848, 0.9582], ["Mg", 0.4735, 0.8051, 0.7843], ["O", 0.388, 0.96, 0.7751], ["O", 0.9651, 0.0151, 0.5678], ["Mg", 0.9385, 0.6435, 0.7662], ["Mg", 0.7709, 0.6513, 0.5273], ["O", 0.3794, 0.3707, 0.4381], ["Mg", 0.2896, 0.8754, 0.8686], ["O", 0.6813, 0.6152, 0.651], ["Mg", 0.6459, 0.1746, 0.5944], ["O", 0.7733, 0.3269, 0.8925], ["Mg", 0.5192, 0.0146, 0.7354], ["O", 0.2073, 0.9777, 0.9463], ["O", 0.2287, 0.2613, 0.4834], ["Mg", 0.7869, 0.9462, 0.5783], ["Mg", 0.8737, 0.1805, 0.8645], ["Mg", 0.0649, 0.6996, 0.6], ["O", 0.8228, 0.1962, 0.72], ["O", 0.7981, 0.1601, 0.6306], ["O", 0.7295, 0.7687, 0.569], ["Mg", 0.9764, 0.0268, 0.7487], ["O", 0.2927, 0.7528, 0.4769], ["Mg", 0.3885, 0.4412, 0.9081], ["Mg", 0.2664, 0.4845, 0.6835], ["Mg", 0.219, 0.2569, 0.6435], ["O", 0.2552, 0.5095, 0.942], ["O", 0.7726, 0.576, 0.8471], ["O", 0.4761, 0.1808, 0.9524], ["Mg", 0.6768, 0.2646, 0.7527], ["Mg", 0.7984, 0.9669, 0.9117], ["O", 0.5851, 0.1301, 0.7813], ["O", 0.2496, 0.502, 0.5305], ["Mg", 0.7375, 0.815, 0.7527], ["Mg", 0.5261, 0.7231, 0.9135], ["Mg", 0.9828, 0.9368, 0.8384], ["Mg", 0.9, 0.4131, 0.9279], ["O", 0.9265, 0.5896, 0.6083], ["Mg", 0.9071, 0.4479, 0.8357], ["O", 0.9104, 0.8178, 0.8847], ["Mg", 0.7959, 0.5568, 0.6979], ["O", 0.5149, 0.5575, 0.8952], ["O", 0.9646, 0.2752, 0.547], ["O", 0.2013, 0.2315, 0.8909], ["O", 0.9329, 0.7861, 0.8041], ["O", 0.2342, 0.9002, 0.6392], ["O", 0.6151, 0.6509, 0.9856], ["O", 0.0662, 0.1929, 0.7461], ["O", 0.1349, 0.6025, 0.9979], ["O", 0.3734, 0.3775, 0.6471], ["O", 0.853, 0.9204, 0.7211], ["O", 0.4251, 0.6019, 0.6872], ["Mg", 0.4257, 0.0947, 0.8123], ["Mg", 0.5573, 0.7272, 0.5871], ["Mg", 0.3659, 0.1783, 0.9007], ["Mg", 0.9905, 0.8162, 0.6965], ["O", 0.435, 0.0226, 0.8807], ["Mg", 0.9863, 0.26, 0.6909], ["O", 0.4866, 0.5185, 0.4849], ["Mg", 0.8897, 0.1262, 0.5172], ["O", 0.008, 0.2884, 0.8376], ["Mg", 0.6907, 0.518, 0.7947], ["Mg", 0.7304, 0.2878, 0.6691], ["O", 0.1606, 0.7572, 0.8874], ["Mg", 0.9523, 0.1749, 0.6002], ["Mg", 0.628, 0.2117, 0.8998], ["Mg", 0.4067, 0.3626, 0.8216], ["O", 0.1164, 0.9184, 0.7284], ["Mg", 0.8128, 0.7426, 0.6253], ["Mg", 0.5573, 0.9699, 0.6423], ["O", 0.0001, 0.7312, 0.956], ["Mg", 0.0717, 0.9621, 0.617], ["O", 0.8702, 0.87, 0.4451], ["Mg", 0.2251, 0.8791, 0.7772], ["O", 0.7472, 0.4821, 0.5458], ["O", 0.9776, 0.8239, 0.6353], ["O", 0.4282, 0.7915, 0.5504], ["O", 0.2908, 0.4376, 0.7453], ["Mg", 0.1267, 0.6227, 0.5081], ["Mg", 0.7793, 0.7583, 0.8446], ["O", 0.4494, 0.7842, 0.8575], ["Mg", 0.5262, 0.4835, 0.6438], ["O", 0.4904, 0.268, 0.5318], ["Mg", 0.0547, 0.8771, 0.921], ["Mg", 0.3006, 0.4671, 0.594], ["O", 0.309, 0.7084, 0.7893], ["O", 0.4798, 0.0713, 0.5975]]}, "definitions": "The barrier for holes is the channel's valence edge less the insulator's, and that for electrons is the insulator's conduction edge less the channel's. By our own rule, the glass's valence edge passes over one filled level for every 20 anions, which in oxides usually puts it 0.2 to 0.7 eV under the highest, and with nitrogen can put it further. Its conduction edge passes over up to as many empty levels that are spread over fewer than ten atoms.", "run_times": ["r²SCAN and HSE06 on the channel's crystal in our DFT code (8 atoms): 26 s on 16 vCPUs (Intel Xeon).", "melt, quench and vibrations of the glass with PET-MAD, 6 runs (132 atoms): 2,167 to 2,276 s each on 4 vCPUs (AMD EPYC).", "r²SCAN relaxation of the glass in our DFT code, 6 runs (132 atoms): 111 to 925 s each on 16 vCPUs (AMD EPYC, Intel Xeon).", "levels of the glass in our DFT code, once with HSE06 and twice with dielectric-dependent PBE0, 6 runs (132 atoms): 323 to 548 s each on 16 vCPUs (AMD EPYC).", "melt and quench of the insulator on the channel with PET-MAD, 10 runs (250 atoms): 1,084 to 1,593 s each on 16 vCPUs (AMD EPYC).", "r²SCAN relaxation of the stack in our DFT code, 10 runs (250 atoms): 84 to 141 s each on 16 vCPUs (AMD EPYC, Intel Xeon)."]}